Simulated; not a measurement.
{"formula": "La2AgSnSe5", "space_group": "Cmc2_1", "property": "electric field gradients and quadrupole couplings", "method": {"name": "r²SCAN+rVV10", "program": "dft", "known_error": "In our tests on 74 crystals, 83 quadrupole couplings of various elements lay typically 10% from the measured ones, and within 25% four times in five, though small ones can be far off."}, "notes": ["The gradients are for atoms at rest. Vzz is the tensor's principal value of largest size. A coupling is the size of eQVzz/h, for the isotope's tabulated quadrupole moment Q (Stone, IAEA, INDC(NDS)-0833, 2021). A site's number counts its element's sites in the structure's order.", "Spin–orbit coupling is left out, which can move the gradients at and beside Sn. In our tests it moved some heavy elements' by next to nothing, and Bi's in Bi₂Se₃ by over half."], "caution": "Some of these results are doubtful; see the notes after them.", "structure": {"cell": {"a": 4.169, "b": 17.696, "c": 12.481}, "sites": [["Ag", "4a", 0, 0.0053, 0], ["La", "4a", 0, 0.3772, 0.1763], ["La", "4a", 0, 0.3868, 0.7944], ["Sn", "4a", 0, 0.3076, 0.4776], ["Se", "4a", 0, 0.0028, 0.2024], ["Se", "4a", 0, 0.1475, 0.4816], ["Se", "4a", 0, 0.2001, 0.1411], ["Se", "4a", 0, 0.2131, 0.8183], ["Se", "4a", 0, 0.4511, 0.4026]], "relaxed_in": "r²SCAN+rVV10", "starting_structure": "a calculated one from the Alexandria database"}, "values": {"sites": {"Ag": {"Vzz_1e21_V_per_m2": 10.5, "asymmetry": 0.08}, "La1": {"Vzz_1e21_V_per_m2": -5.84, "asymmetry": 0.91, "Vzz_axis": "at 47° to its shortest bond (to Se)", "isotope": "139La", "quadrupole_coupling_size_MHz": 29.1, "highest_NQR_line_MHz": 5.68}, "La2": {"Vzz_1e21_V_per_m2": -8.07, "asymmetry": 0.86, "Vzz_axis": "towards a neighbouring Se", "isotope": "139La", "quadrupole_coupling_size_MHz": 40.2, "highest_NQR_line_MHz": 7.94}, "Sn": {"Vzz_1e21_V_per_m2": -4.91, "asymmetry": 0.03}, "Se1": {"Vzz_1e21_V_per_m2": 6.94, "asymmetry": 0.03}, "Se2": {"Vzz_1e21_V_per_m2": 15.0, "asymmetry": 0.27}, "Se3": {"Vzz_1e21_V_per_m2": -15.0, "asymmetry": 0.02}, "Se4": {"Vzz_1e21_V_per_m2": -12.8, "asymmetry": 0.15}, "Se5": {"Vzz_1e21_V_per_m2": 11.9, "asymmetry": 0.24}}}, "ground_state": {"method": "r²SCAN+rVV10", "program": "dft", "energy_above_hull_meV_per_atom": 97, "magnetic_order": "none"}, "notes_on_the_results": {"notes": ["At Ag, Sn, Se1, Se2, Se3, Se4 and Se5, a coarser mesh of k-points may change the gradient by up to a quarter, or by 0.04 × 10²¹ V/m² where it is small.", "Where the asymmetry is near 1, Vzz's sign and axis say little."]}, "run_times": {"this_property": ["r²SCAN+rVV10 single point with electric field gradients, 2 runs (18 atoms): 49 s (180 k-points) and 74 s (432 k-points) on 16 vCPUs (Intel Xeon)."]}}